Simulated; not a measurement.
{"formula": "C16H28CoN2O8", "space_group": "P-1", "property": "band gap", "method": {"name": "HSE06, without phonons or spin–orbit coupling", "program": "dft", "known_error": "In our tests on 44 magnetic insulators of 3d metals, HSE06 missed the measured gap, mostly an edge of absorption, by 0.7 eV on average, and was usually too wide."}, "notes": ["The least direct gap is taken within one spin.", "Excitations within a partly filled d shell can absorb light far below this gap.", "Coordinates of k are in the reciprocal axes of the conventional cell.", "The remaining notes are on the crystal's structure and ground state.", "r²SCAN+rVV10 can choose the wrong magnetic order, or give one to a crystal that really has none."], "caution": "The crystal's structure or ground state is in some doubt; see the notes after the results.", "values": {"band_gap_eV": 4.21, "gap_type": "between opposite spins", "valence_top_at": "zone-boundary point k = (0, 0.5, 0.5)", "conduction_bottom_at": "zone-boundary point k = (0, 0, 0.5)", "least_direct_gap_eV": 4.86, "least_direct_gap_at": "zone-boundary point k = (0, 0, 0.5)"}, "structure": {"cell": {"a": 6.855, "b": 7.439, "c": 9.043, "alpha": 79.68, "beta": 69.39, "gamma": 86.24}, "sites": [["N", "2i", 0.0575, 0.1115, 0.1839], ["H", "2i", 0.0302, 0.3942, 0.1111], ["H", "2i", 0.0639, 0.4921, 0.6305], ["H", "2i", 0.1452, 0.7461, 0.1919], ["H", "2i", 0.1493, 0.7602, 0.6268], ["H", "2i", 0.1899, 0.0507, 0.3656], ["H", "2i", 0.2019, 0.9909, 0.6177], ["H", "2i", 0.2342, 0.3326, 0.1899], ["H", "2i", 0.2672, 0.4281, 0.4618], ["H", "2i", 0.2755, 0.7247, 0.3316], ["H", "2i", 0.3553, 0.0183, 0.1734], ["H", "2i", 0.3816, 0.4333, 0.9019], ["H", "2i", 0.3971, 0.1988, 0.6407], ["H", "2i", 0.4064, 0.4311, 0.6634], ["H", "2i", 0.4235, 0.1931, 0.9395], ["Co", "1a", 0, 0, 0], ["C", "2i", 0.1491, 0.7968, 0.297], ["C", "2i", 0.1518, 0.8624, 0.6992], ["C", "2i", 0.1542, 0.2949, 0.1141], ["C", "2i", 0.1642, 0.3794, 0.5839], ["C", "2i", 0.1961, 0.9984, 0.2583], ["C", "2i", 0.3103, 0.8106, 0.7829], ["C", "2i", 0.3025, 0.317, 0.6817], ["C", "2i", 0.3045, 0.3001, 0.9464], ["O", "2i", 0.0427, 0.2393, 0.5723], ["O", "2i", 0.1838, 0.2746, 0.85], ["O", "2i", 0.2725, 0.8716, 0.9147], ["O", "2i", 0.4663, 0.7218, 0.7184]], "relaxed_in": "r²SCAN+rVV10", "starting_structure": "a measured one from the Crystallography Open Database"}, "ground_state": {"method": "r²SCAN+rVV10", "program": "dft", "energy_above_hull_meV_per_atom": 199, "band_gap_eV": 1.69, "magnetic_order": "ferromagnetic", "kind_of_order_is_decided_in_this_method": false}, "notes_on_the_results": {"notes": ["The valence top is in the majority spin, and the conduction bottom in the other.", "The remaining notes are on the crystal's structure and ground state.", "The magnetic order is undecided, since the lowest states are too close to rank with confidence.", "With one of its ions in another spin state, the crystal lies lower than in the state to which the values belong."]}, "run_times": {"this_property": ["HSE06 single point with band energies (55 atoms, 18 k-points, bands at 6 k-points, spin-polarised): 89 s on 16 vCPUs (AMD EPYC)."]}}